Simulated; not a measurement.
{"formula": "K6Be8O11", "space_group": "P-1", "property": "refractive index and optical absorption", "method": {"name": "r²SCAN by independent particles, moved to HSE06's gap, without excitons, local fields, phonons or spin–orbit coupling", "program": "dft", "known_error": "In our tests on 54 crystals with direct gaps over 1.2 eV, it missed the refractive index measured below the gap by 3% on average, while Abbe numbers were about a quarter too high, and absorption near the edge was often only half the measured."}, "notes": ["The onsets rest on HSE06's gap, which is too narrow in such oxides, and leave out excitons, which lower a real edge and so take back some of that error: little of it in MgO, and more than all of it in cubic Li₂O.", "The remaining notes are on the crystal's structure and ground state.", "The gap in r²SCAN is typically 20 to 30% too narrow, by our tests."], "values": {"refractive_index_at_long_wavelengths": 1.59, "electronic_permittivity": 2.53, "refractive_index_at_589_nm": 1.61, "refractive_index_at_589_nm_by_polarisation": {"at 18° from b": 1.6, "at 44° from c": 1.61, "at 43° from a": 1.62}, "birefringence_at_long_wavelengths": 0.019, "birefringence_at_589_nm": 0.021, "abbe_number": 60, "onset_of_direct_absorption_at_1_per_μm_eV": 5.61, "onset_above_band_gap_eV": 0.39, "onset_of_direct_absorption_at_10_per_μm_eV": 7.09, "direct_absorption_at_589_nm_per_μm": 0, "efficiency_of_an_ideal_solar_cell_0.5_μm_thick_by_direct_absorption_percent": 0.0}, "structure": {"cell": {"a": 5.843, "b": 6.589, "c": 8.762, "alpha": 101.15, "beta": 99.28, "gamma": 103.47}, "sites": [["K", "2i", 0.0373, 0.2564, 0.559], ["K", "2i", 0.2172, 0.386, 0.9878], ["K", "2i", 0.2496, 0.7979, 0.8076], ["Be", "2i", 0.1882, 0.9959, 0.1456], ["Be", "2i", 0.4464, 0.4389, 0.3688], ["Be", "2i", 0.4722, 0.7578, 0.2577], ["Be", "2i", 0.4787, 0.1409, 0.4494], ["O", "1a", 0, 0, 0], ["O", "2i", 0.2786, 0.1768, 0.3038], ["O", "2i", 0.2844, 0.7952, 0.1281], ["O", "2i", 0.3505, 0.6097, 0.4915], ["O", "2i", 0.3848, 0.0467, 0.5995], ["O", "2i", 0.4511, 0.4541, 0.7631]], "relaxed_in": "r²SCAN", "starting_structure": "a guess, made by putting other elements into another crystal's structure, and relaxing or resizing it with learned potentials"}, "ground_state": {"method": "r²SCAN", "program": "dft", "energy_above_hull_meV_per_atom": 1, "magnetic_order": "none"}, "notes_on_the_results": {"notes": ["Every transition is moved up by 1.06 eV, which makes the least direct gap 5.24 eV, as in HSE06. The band gap in HSE06 is 5.21 eV, and without phonons nothing is absorbed between the two.", "The transition across r²SCAN's least direct gap, at Γ, is weak: its Kane energy 2|p|²/m is 0.20 eV, as a mean over polarisations. The first transition at that point whose mean Kane energy is 1 eV or more lies 2.31 eV higher.", "Direct absorption that is under 1 per μm, but can still matter in a thick piece, begins at the least direct gap of 5.24 eV.", "Some polarisation reaches 1 per μm at 5.42 eV, and at 5.83 eV all of them do, a spread of 0.40 eV. The first polarisation lies nearly perpendicular to the ab plane and the last at 49° from c, 67° apart.", "Up to 12 eV, the mean ε₂, smoothed by 0.1 eV, has peaks of 1.5 at 8.1 eV and 2.3 at 11.1 eV."]}, "run_times": {"this_property": ["HSE06 single point with band energies (25 atoms, 24 k-points, bands at 4 k-points): 20 s on 16 vCPUs (AMD EPYC).", "r²SCAN single point with independent-particle optics (25 atoms, 60 k-points, 138 bands, k·p interpolation between the k-points): 23 s on 16 vCPUs (AMD EPYC).", "r²SCAN single point with independent-particle optics (25 atoms, 60 k-points, 1 k-point for the optics, 42 empty bands): 15 s on 16 vCPUs (Intel Xeon).", "Together these used 15 vCPU-minutes."]}}